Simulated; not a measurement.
{"formula": "Ti2AgAl3", "space_group": "R-3m", "property": "relaxed structure and formation energy", "method": {"name": "r²SCAN", "program": "dft", "known_error": "On alloys and other crystals with few anions or none in our tests, it missed measured formation enthalpies by 0.05 eV per atom and volumes by 1.5% on average. Its competing phases and elements may have used any of our builds. Put on one zero, their energies agreed within 0.13 meV per atom in nine of ten, but about one magnetic run in fifty ended in another state."}, "notes": ["A learned potential took the relaxation's first steps, and DFT finished it. No distortion of lower symmetry was looked for, except any that an order of spins or orbitals brings, so the crystal may be unstable against one.", "The hull is built from a list of measured and predicted phases of these elements, in the same method. Most of those were relaxed by a learned potential and then loosely by DFT, which in a few left the potential's cell as it was.", "In our tests the cohesive energies of 22 transition metals missed by 0.4 eV per atom on average, and a compound carries its elements' errors in proportion.", "The states at the Fermi level are averaged over about 0.1 eV.", "The formation energy is relative to ω-Ti (lower in r²SCAN than its usual form), fcc Ag and fcc Al.", "Our list of phases has no other structure of this formula, so none was compared.", "r²SCAN can give a metal moments that are too large, or that the real one lacks, and can choose the wrong order."], "structure": {"cell": {"a": 5.231, "c": 12.339}, "sites": [["Ti", "6c", 0, 0, 0.3807], ["Ag", "3a", 0, 0, 0], ["Al", "9d", 0.5, 0, 0.5]], "relaxed_in": "r²SCAN", "before_relaxation": {"source": "a guess, made by putting other elements into a known structure and scaling its cell", "space_group": "R-3m", "cell": {"a": 5.183, "c": 12.416}, "sites": [["Ti", "6c", 0, 0, 0.3766], ["Ag", "3a", 0, 0, 0], ["Al", "9d", 0.5, 0, 0.5]]}}, "values": {"formation_energy_eV_per_atom": -0.32, "energy_above_hull_meV_per_atom": 63, "cohesive_energy_eV_per_atom": 4.16, "band_gap_eV": 0.0, "states_at_fermi_level_per_eV_per_atom": 0.4, "unenhanced_sommerfeld_coefficient_mJ_per_K2_per_mol_of_atoms": 0.95, "density_g_per_cm3": 4.85, "volume_Å3_per_atom": 16.25, "magnetic_order": "ferromagnetic", "kind_of_order_is_decided_in_this_method": true, "net_moment_μB_per_formula_unit": 1.86, "dimensions_of_bonding": 3, "is_polar": false, "nearest_neighbours_Å": {"Ag–Al": 2.55, "Ti–Ti": 2.94}, "neighbours": {"Ti": "4 Ti (1 at 2.94 and 3 at 3.24 Å), 9 Al (6 at 3.00 and 3 at 3.04 Å) and 3 Ag at 3.08 Å", "Ag": "6 Al at 2.55 Å and 6 Ti at 3.08 Å [icosahedron]", "Al": "2 Ag at 2.55 Å, 4 Al at 2.62 Å and 6 Ti (4 at 3.00 and 2 at 3.04 Å) [icosahedron]"}, "lowest_mixture_of_other_formulas": [{"formula": "TiAl2", "space_group": "I4_1/amd", "share_of_atoms": 0.5, "formation_energy_eV_per_atom": -0.471, "structure_is_from": "the Materials Project"}, {"formula": "TiAl", "space_group": "P4/mmm", "share_of_atoms": 0.333, "formation_energy_eV_per_atom": -0.444, "structure_is_from": "the Materials Project"}, {"formula": "Ag", "share_of_atoms": 0.167}], "energy_above_that_mixture_meV_per_atom": 63}, "run_times": {"relaxation_and_ground_state": ["The learned potential PET-MAD, first guess at the structure, which DFT may not use (6 atoms): 15 s on 4 vCPUs (AMD EPYC).", "r²SCAN single point, 8 runs: from 5 s (6 atoms, 7×7×7 k-mesh, light settings) to 19 s (12 atoms, 200 k-points, spin-polarised, light settings) on 4 vCPUs (AMD EPYC), summing to 87 s.", "r²SCAN single point, 7 runs (spin-polarised): from 10 s (12 atoms, 200 k-points, light settings) to 31 s (24 atoms, 256 k-points) on 16 vCPUs (AMD EPYC), summing to 1.9 min.", "r²SCAN relaxation, 4 runs (spin-polarised): from 12 s (6 atoms, 432 k-points, 6 steps) to 46 s (24 atoms, 108 k-points, 5 steps) on 16 vCPUs (AMD EPYC), summing to 1.8 min.", "r²SCAN single point (6 atoms, 7×7×7 k-mesh, spin-polarised, light settings): 58 s on 4 vCPUs (AMD EPYC).", "r²SCAN single point with band energies (6 atoms, 1,024 k-points, bands at 247 k-points, spin-polarised): 14 s on 16 vCPUs (AMD EPYC).", "Together these used 74 vCPU-minutes."]}}